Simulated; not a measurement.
{"formula": "BaPdGa3", "space_group": "I4mm", "property": "electric field gradients and quadrupole couplings", "method": {"name": "r²SCAN", "program": "dft", "known_error": "In our tests on 74 crystals, 83 quadrupole couplings of various elements lay typically 10% from the measured ones, and within 25% four times in five, though small ones can be far off."}, "caution": "Some of these results are doubtful; see the notes after them.", "structure": {"cell": {"a": 4.491, "c": 10.877}, "sites": [["Ba", "2a", 0, 0, 0], ["Pd", "2a", 0, 0, 0.3665], ["Ga", "2a", 0, 0, 0.61], ["Ga", "4b", 0, 0.5, 0.2505]], "relaxed_in": "r²SCAN", "starting_structure": "a guess, made by putting other elements into a known structure and scaling its cell"}, "values": {"sites": null}, "ground_state": {"method": "r²SCAN", "program": "dft", "energy_above_hull_meV_per_atom": 24, "magnetic_order": "none"}, "notes_on_the_results": {"notes": ["The gradients are for atoms at rest. Vzz is the tensor's principal value of largest size, in 10²¹ V/m², and η its asymmetry. C_Q is the size of eQVzz/h, for ⁶⁹Ga, which has spin 3/2 and Q = +171 mb (Stone, IAEA, INDC(NDS)-0833, 2021). A site's number counts its element's sites in the structure's order. None is given as a value, since a gradient at Ga didn't settle.", "The gradient at Ga1 didn't settle, since its Vzz of about −0.14 changes by 0.12 on a coarser mesh of k-points.", "At Ga2, Vzz = +4.01 at right angles to c and η = 0.86, so ⁶⁹Ga has C_Q = 16.6 MHz and its NQR line at 9.27 MHz.", "By Löwdin's projections, Ga2's p orbital along the axis of Vzz holds 0.60 electrons, and the two across it 0.69 each on average. These counts move charge from anions to cations, so they compare only between sites with like neighbours, and to about 0.03 electron. In our tests an imbalance of under 0.2 electron followed the gradient poorly.", "Vzz at other sites: Ba +5.21, Pd −2.24.", "At another element's site that isn't called unsure, a coarser mesh of k-points may change the gradient by up to a quarter, or by 0.04 × 10²¹ V/m² where it is small.", "The remaining notes are on the crystal's structure and ground state.", "Another structure of this formula, one built by analogy with a form of SrPdGa₃, in space group Cmcm, lies 18 meV per atom below the crystal."]}, "run_times": {"this_property": ["r²SCAN single point with electric field gradients, 2 runs (5 atoms): 35 s (1,600 k-points) and 67 s (3,888 k-points) on 4 vCPUs (Intel Xeon).", "r²SCAN single point (5 atoms, 864 k-points): 22 s on 4 vCPUs (Intel Xeon).", "Together these used 8.3 vCPU-minutes."]}}